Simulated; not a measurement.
{"material": "amorphous SiO₂/largely crystalline HfO₂ with an oxide layer of 75% Li and 25% W", "family": "dipole layers between amorphous silica and largely crystalline hafnia", "design": {"dopant": "Li", "codopant": "W", "share": 25}, "added_cations_1e14_per_cm2": {"Li": 5.44, "W": 1.81}, "method": "Learned potentials made this structure. NEP89 quenched the two films, and PET-MAD relaxed them, and then, with every mass set to 25 u, melted the middle of the stack at 5000 K, held it at 3200 K for 4.5 ps, cooled it to 1400 K in 9 ps and then to 100 K, and relaxed it. r²SCAN at 500 eV (PAW, Γ point, dipole correction) then relaxed it for up to 12 steps, towards 0.12 eV/Å. Atoms tagged 0 stayed where the potentials put them, and those tagged 2 moved as one body. The undoped stacks' and crystalline oxides' values were calculated beforehand in the DFT code, with the same PAW files. A threshold shift is the vacuum step of a blank, which is the same stack with a layer of HfO₂, less this stack's.", "check_against_measurements": "This method missed its check: for six elements, differences between mean shifts were 0.32 V off, where 0.25 was allowed and predicting no change gives 0.44. That supports a large change's direction, and not its size. The other quantities are unchecked. No measured shift was compared for Li. No measured shift was compared for W.", "limits": "There is no silicon channel, gate metal or fixed charge, and the layer was put at the interface by hand. The potentials have no explicit long-range electrostatics. PET-MAD's energies favour large dipoles more than r²SCAN's do, so it probably exaggerates differences between layers. The slab's free faces can set its gap. The melt's height is fixed by an assumed volume for each oxide, which the added thickness mostly repeats.", "note": "This is one small glass. Its step scatters from glass to glass by 0.6 to 1.2 V, depending on the layer, so only the mean of many is a prediction. A state's shares are as the DFT code divides it among the atoms, and another division would give other shares.", "zero_of_the_shifts": "The blank only adds HfO₂ to HfO₂, which should shift nothing, yet its vacuum step lies 0.26 ± 0.05 V from that of the stack with no layer, for an unknown cause. So the zero of these shifts is unsure by about that much, and those from the blank were mostly more negative than the measured ones.", "threshold_shift_of_all_cells_V": {"mean": -0.741, "standard_error": 0.079, "cells": 127, "mean_from_the_stack_with_no_layer": -0.474}, "r2SCAN": {"vacuum_step_hafnia_less_silica_eV": -0.742, "slab_gap_eV": 2.676, "highest_filled_state_shares": {"Si": 0.04, "O": 0.93, "Hf": 0.0, "Li": 0.02, "W": 0.0}, "lowest_empty_state_shares": {"Si": 0.02, "O": 0.38, "Hf": 0.03, "Li": 0.0, "W": 0.57}, "threshold_shift_V": -1.09, "largest_force_left_eV_per_angstrom": 0.033, "dopants": {"Li": {"effective_coordination_number": 2.95, "oxygen_bond_angstrom": 1.933, "share_of_its_oxygens_on_Si": 0.44, "share_of_its_oxygens_on_Hf": 0.38}, "W": {"effective_coordination_number": 4.29, "oxygen_bond_angstrom": 1.819, "share_of_its_oxygens_on_Si": 0.22, "share_of_its_oxygens_on_Hf": 0.44}}, "Si_O_Si_bridges": 43, "oxygens_on_one_Si": 10, "O_O_bonds": 0}, "structure_from_the_learned_potentials": {"cell_angstrom": [10.5, 10.5, 28.0], "elements": "Si O O O O Si O Si O O O O O O O O Si O O O O Si Si O Si Si Si Si O O O O O O O O O Si O O O Si Si O O O Si O Si Si Si Si O O Si O O O O O O O Si Si O O Si Si O Si O O Hf O O O Hf O O Hf O Hf Hf Hf O O O Hf Hf Hf O O O O O O O O O O O Hf O Hf Hf O O O Hf Hf O Hf O Hf O O O O O Hf Hf O O O O O Hf O O O O Hf Hf O Hf O O O O O O O Hf Hf Li O O Li O Li O O O O O Li Li O Li W W", "tags": "11111001100110100000000001110111011111111100100110011011011010110000000121211111112121121212121212212222112111111121222221222111221221112222122211111111111111111", "positions_angstrom": [[1.319, 9.587, 11.252], [5.65, 3.576, 10.67], [6.327, 1.214, 14.158], [1.356, 8.031, 10.864], [4.109, 0.236, 10.154], [8.188, 0.898, 6.669], [1.486, 5.811, 5.021], [3.898, 0.379, 11.815], [10.26, 6.049, 11.477], [5.612, 6.841, 7.017], [10.018, 4.666, 8.28], [8.006, 3.178, 9.443], [6.178, 8.097, 17.086], [2.063, 1.444, 7.64], [8.668, 9.115, 10.291], [3.98, 1.221, 5.692], [5.26, 0.381, 6.263], [0.76, 6.857, 7.336], [5.217, 0.581, 7.863], [10.128, 4.132, 5.773], [8.543, 2.496, 6.996], [6.962, 6.324, 7.816], [1.515, 7.2, 5.93], [6.756, 0.891, 5.857], [4.861, 9.972, 8.971], [1.274, 6.444, 11.096], [9.283, 2.383, 10.088], [6.629, 2.704, 14.789], [9.312, 0.175, 5.695], [3.842, 1.924, 12.042], [7.927, 4.981, 11.29], [2.247, 6.082, 12.362], [3.102, 7.544, 6.143], [10.422, 9.97, 11.991], [5.162, 10.098, 12.484], [2.573, 9.988, 12.165], [6.237, 9.371, 9.581], [9.431, 4.711, 11.877], [1.468, 10.434, 9.88], [10.327, 1.737, 9.016], [6.6, 5.539, 9.184], [5.756, 5.454, 13.952], [1.259, 4.335, 5.734], [4.125, 8.691, 8.278], [1.581, 5.723, 9.644], [7.865, 5.227, 6.95], [2.407, 1.551, 6.01], [6.105, 6.449, 12.81], [6.422, 10.228, 13.47], [0.943, 5.465, 8.157], [9.067, 4.085, 7.029], [7.718, 9.161, 8.971], [6.377, 3.908, 13.734], [0.387, 9.993, 7.56], [8.888, 10.185, 11.519], [8.153, 2.728, 15.372], [1.448, 0.438, 5.314], [8.653, 1.177, 10.968], [9.054, 6.086, 15.704], [7.754, 7.709, 8.248], [10.036, 3.416, 11.084], [8.077, 10.421, 8.015], [6.962, 4.246, 10.158], [2.908, 6.054, 13.861], [0.643, 8.482, 5.377], [5.111, 9.277, 5.938], [0.287, 9.986, 5.936], [4.492, 8.036, 6.821], [2.027, 2.975, 5.276], [0.948, 0.635, 8.561], [1.867, 4.512, 7.237], [9.476, 4.538, 13.448], [8.424, 9.646, 21.441], [8.362, 4.308, 17.337], [4.543, 9.639, 22.927], [6.162, 0.672, 17.344], [10.09, 0.848, 18.885], [8.678, 0.803, 17.4], [5.807, 2.951, 16.142], [2.005, 6.097, 17.148], [6.005, 9.496, 19.221], [4.758, 7.829, 18.832], [0.589, 0.884, 22.538], [9.615, 4.187, 15.379], [7.309, 0.897, 21.158], [8.704, 6.181, 19.135], [0.743, 5.985, 18.834], [5.84, 0.892, 22.552], [7.615, 6.328, 17.111], [3.181, 6.13, 21.447], [3.525, 9.512, 19.168], [1.734, 9.632, 22.965], [5.982, 5.926, 18.467], [4.543, 6.133, 22.929], [3.274, 4.379, 17.404], [1.735, 6.129, 22.966], [1.875, 5.873, 15.086], [6.988, 6.145, 22.979], [1.738, 2.63, 22.965], [8.735, 8.089, 17.322], [4.593, 4.389, 20.964], [0.591, 7.882, 22.542], [4.589, 0.887, 20.966], [0.59, 4.382, 22.541], [2.163, 2.708, 17.773], [5.873, 2.754, 18.863], [4.546, 2.641, 22.92], [3.787, 7.284, 16.979], [7.353, 2.427, 17.52], [10.226, 7.879, 18.784], [3.427, 1.216, 17.379], [4.731, 0.805, 18.824], [10.385, 9.848, 14.944], [9.895, 4.398, 18.815], [9.836, 0.896, 20.954], [3.396, 2.672, 19.394], [9.84, 7.89, 20.958], [4.593, 7.881, 20.969], [9.793, 9.645, 22.912], [5.84, 4.392, 22.554], [8.426, 6.145, 21.447], [6.065, 6.148, 15.444], [7.311, 7.893, 21.161], [6.989, 2.643, 22.974], [6.986, 9.643, 22.971], [0.852, 1.125, 17.06], [4.695, 4.446, 18.876], [8.699, 9.664, 19.384], [2.062, 0.882, 21.15], [9.794, 6.14, 22.92], [8.628, 2.628, 19.28], [8.424, 2.646, 21.443], [3.179, 9.633, 21.448], [0.659, 9.68, 18.985], [7.435, 9.662, 17.834], [0.584, 4.189, 16.945], [9.838, 4.394, 20.958], [2.067, 7.88, 21.157], [7.311, 4.398, 21.163], [2.063, 4.381, 21.152], [0.669, 2.66, 19.108], [9.797, 2.642, 22.914], [5.842, 7.889, 22.556], [3.179, 2.633, 21.443], [4.406, 2.345, 10.242], [0.996, 7.832, 17.137], [7.832, 9.954, 12.715], [4.793, 3.456, 12.372], [4.157, 9.614, 15.902], [7.096, 6.763, 11.439], [3.749, 7.465, 14.248], [6.279, 9.017, 14.566], [0.166, 2.406, 14.637], [2.44, 0.764, 14.741], [4.135, 4.984, 13.86], [4.222, 1.036, 15.693], [2.121, 9.533, 17.823], [3.493, 6.202, 19.337], [10.082, 7.979, 15.711], [4.897, 8.111, 15.544], [0.777, 0.839, 15.238]]}, "structure_after_r2SCAN": {"cell_angstrom": [10.5, 10.5, 28.0], "elements": "Si O O O O Si O Si O O O O O O O O Si O O O O Si Si O Si Si Si Si O O O O O O O O O Si O O O Si Si O O O Si O Si Si Si Si O O Si O O O O O O O Si Si O O Si Si O Si O O Hf O O O Hf O O Hf O Hf Hf Hf O O O Hf Hf Hf O O O O O O O O O O O Hf O Hf Hf O O O Hf Hf O Hf O Hf O O O O O Hf Hf O O O O O Hf O O O O Hf Hf O Hf O O O O O O O Hf Hf Li O O Li O Li O O O O O Li Li O Li W W", "tags": "11111001100110100000000001110111011111111100100110011011011010110000000121211111112121121212121212212222112111111121222221222111221221112222122211111111111111111", "positions_angstrom": [[1.332, 9.551, 11.224], [5.626, 3.564, 10.652], [6.343, 1.076, 14.042], [1.35, 7.998, 10.833], [4.11, 0.232, 10.15], [8.188, 0.898, 6.669], [1.486, 5.811, 5.021], [3.923, 0.299, 11.817], [10.25, 6.027, 11.442], [5.612, 6.841, 7.017], [10.018, 4.666, 8.28], [7.988, 3.136, 9.447], [6.085, 7.95, 17.013], [2.063, 1.444, 7.64], [8.707, 9.102, 10.25], [3.98, 1.221, 5.692], [5.26, 0.381, 6.263], [0.76, 6.857, 7.336], [5.217, 0.581, 7.863], [10.128, 4.132, 5.773], [8.543, 2.496, 6.996], [6.962, 6.324, 7.816], [1.515, 7.2, 5.93], [6.756, 0.891, 5.857], [4.861, 9.972, 8.971], [1.268, 6.414, 11.069], [9.267, 2.348, 10.091], [6.579, 2.569, 14.676], [9.312, 0.175, 5.695], [3.891, 1.838, 12.093], [7.931, 4.951, 11.258], [2.237, 5.997, 12.308], [3.102, 7.544, 6.143], [10.442, 9.945, 11.97], [5.173, 9.948, 12.417], [2.593, 9.916, 12.136], [6.246, 9.382, 9.574], [9.435, 4.679, 11.837], [1.482, 10.422, 9.868], [10.308, 1.711, 9.011], [6.599, 5.513, 9.164], [5.734, 5.338, 13.886], [1.259, 4.335, 5.734], [4.125, 8.691, 8.278], [1.595, 5.7, 9.629], [7.865, 5.227, 6.95], [2.407, 1.551, 6.01], [6.091, 6.366, 12.778], [6.426, 10.075, 13.414], [0.943, 5.465, 8.157], [9.067, 4.085, 7.029], [7.723, 9.16, 8.964], [6.362, 3.801, 13.644], [0.387, 9.993, 7.56], [8.907, 10.14, 11.5], [8.086, 2.605, 15.289], [1.448, 0.438, 5.314], [8.652, 1.145, 10.989], [8.979, 5.939, 15.649], [7.754, 7.709, 8.248], [10.048, 3.386, 11.054], [8.077, 10.421, 8.015], [6.947, 4.224, 10.143], [2.891, 5.934, 13.803], [0.643, 8.482, 5.377], [5.111, 9.277, 5.938], [0.287, 9.986, 5.936], [4.492, 8.036, 6.821], [2.027, 2.975, 5.276], [0.948, 0.635, 8.561], [1.867, 4.512, 7.237], [9.47, 4.489, 13.401], [8.301, 9.482, 21.331], [8.27, 4.152, 17.254], [4.42, 9.475, 22.817], [6.053, 0.527, 17.264], [9.98, 0.693, 18.778], [8.569, 0.648, 17.29], [5.702, 2.768, 15.999], [1.946, 5.954, 17.106], [5.897, 9.348, 19.129], [4.656, 7.684, 18.741], [0.466, 0.721, 22.428], [9.555, 4.05, 15.312], [7.186, 0.733, 21.048], [8.595, 6.029, 19.037], [0.629, 5.83, 18.751], [5.718, 0.728, 22.441], [7.533, 6.179, 17.034], [3.058, 5.966, 21.337], [3.407, 9.35, 19.049], [1.612, 9.468, 22.855], [5.869, 5.772, 18.379], [4.421, 5.97, 22.819], [3.189, 4.208, 17.293], [1.613, 5.966, 22.856], [1.871, 5.724, 15.027], [6.866, 5.982, 22.869], [1.616, 2.467, 22.855], [8.639, 7.948, 17.227], [4.471, 4.226, 20.854], [0.469, 7.719, 22.432], [4.467, 0.723, 20.856], [0.468, 4.219, 22.431], [2.058, 2.557, 17.671], [5.76, 2.614, 18.739], [4.424, 2.478, 22.81], [3.713, 7.167, 16.868], [7.251, 2.27, 17.417], [10.122, 7.727, 18.684], [3.314, 1.061, 17.272], [4.614, 0.651, 18.715], [10.292, 9.707, 14.834], [9.795, 4.241, 18.722], [9.714, 0.733, 20.844], [3.278, 2.509, 19.284], [9.718, 7.727, 20.848], [4.471, 7.718, 20.859], [9.671, 9.482, 22.802], [5.717, 4.228, 22.443], [8.304, 5.982, 21.337], [6.003, 5.993, 15.39], [7.189, 7.73, 21.051], [6.866, 2.48, 22.863], [6.863, 9.48, 22.86], [0.736, 0.979, 16.947], [4.59, 4.29, 18.773], [8.59, 9.512, 19.28], [1.94, 0.718, 21.04], [9.672, 5.976, 22.81], [8.51, 2.461, 19.173], [8.302, 2.483, 21.332], [3.057, 9.469, 21.338], [0.55, 9.533, 18.878], [7.33, 9.515, 17.74], [0.511, 4.051, 16.86], [9.715, 4.23, 20.848], [1.944, 7.717, 21.047], [7.188, 4.235, 21.053], [1.94, 4.218, 21.042], [0.556, 2.504, 19.004], [9.674, 2.478, 22.804], [5.719, 7.726, 22.446], [3.056, 2.47, 21.333], [4.397, 2.298, 10.282], [0.913, 7.675, 17.052], [7.844, 9.818, 12.666], [4.762, 3.42, 12.351], [4.11, 9.511, 15.768], [7.171, 6.73, 11.494], [3.71, 7.353, 14.159], [6.28, 8.879, 14.523], [0.07, 2.276, 14.523], [2.344, 0.634, 14.657], [4.118, 4.862, 13.756], [4.133, 0.955, 15.599], [2.007, 9.372, 17.704], [3.354, 6.052, 19.198], [9.974, 7.828, 15.627], [4.844, 7.995, 15.468], [0.674, 0.703, 15.125]]}, "run_times": ["melt and quench of 2 cells with the learned potential PET-MAD, 64 runs (161 atoms): 2,930 to 5,419 s each on 4 vCPUs (AMD EPYC, Intel Xeon).", "r²SCAN relaxation, 127 runs (161 atoms): 95 to 744 s each on 16 vCPUs (AMD EPYC, Intel Xeon).", "HSE06 single point, 4 runs (161 atoms): 447 to 603 s each on 16 vCPUs (AMD EPYC, Intel Xeon)."]}